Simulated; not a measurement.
{"what": "The passage of one Pd atom through monolayer 1H-NbS₂ with no defect.", "series": ["Metals through monolayer 1H-NbS₂ with no defect (the metal changes)", "Pd through openings in monolayer 1H-NbS₂ (the opening changes)", "Pd through sheets with no defect (the sheet changes)"], "method": "Plane-wave PAW DFT in our DFT code, with a smooth cutoff about 390 eV, Gaussian smearing of 0.1 eV, a dipole correction and a search for lower electronic states at each minimum and top. Structures, and every value that names no other method, are from rev-vdW-DF2 on a shifted 2×2 k-mesh, at its own lattice constant. The values of r²SCAN+rVV10, RPBE are single points at those structures, and not their own minima or saddles. RPBE has no dispersion. In our tests r²SCAN+rVV10 made cells of this sheet magnetic with no guest, which is probably false and makes that method's values noisy. Each value under energies includes the change that rev-vdW-DF2 gave on a shifted 4×4 k-mesh. The periodic cell is neutral, with one guest, and the sheet free-standing, with no substrate, metal film or field. Energies are static, with no zero-point or thermal terms, and with collinear spin and no spin–orbit coupling.", "search": "The learned potential PET-MAD-S 1.6 proposed the structures: it dropped the atom on up to ten spots of each face (or of one, where they're alike) and put it at 16 random places in the sheet, all within 2.5 Å of the cell's middle, and relaxed 15 ways through, of which 3 had their minima relaxed in DFT. The minima and tops given here were then relaxed in rev-vdW-DF2, with every atom free and the cell fixed, the tops by a climbing elastic band. The atom was also dropped on any of the usual sites that those lacked in rev-vdW-DF2 itself. The path is the lowest over all those hops, which may be joined through copies by symmetry. Hops that looked far lower than the highest weren't climbed. No path was tried on which the atom stays behind in place of one of the sheet's, so a lower route may exist.", "lab_check": "The barriers are unchecked, as we found no measured one for a metal's passage through a known opening. Against related measurements, mostly on supported sheets or bulk crystals, r²SCAN+rVV10 missed two of our marks. Taking a top under the free atom's energy plus 0.3 eV as passable, it gave 4 of 5 reported outcomes (3 of them inferred with DFT's help), but not the only one that was blocked, Au at bilayer silica. For K on graphene it gave a binding 46% (0.46 eV) stronger, and a height just over 7% lower, than those on graphite, against marks of 25% and 7%. It met our marks on 6 bond lengths in graphene's holes (1.2% off on average; 4 are EXAFS fits of N-doped carbon powders) and on adatoms' sites and magnetism (5 of 6 right, but not Co's site).", "known_errors": "The search can miss a lower path or minimum. A second one, with other random starts and twice the effort, moved 5 of 58 random cases' barriers by over 0.1 eV: one down by 0.4 eV (53%), and four up by 8 to 14%. Another learned potential led DFT to a barrier over 0.1 eV lower in 2 of 27 (by 4 to 5%), and to such a deeper minimum in 1 of 28 (by 7% of its binding). Cells about twice as large moved 10 barriers by 0.05 eV on average (1.5% of their mean, but 45% of the smallest), and their binding energies by up to 7%, though the cases that depend most on the k-mesh weren't among them. In 4 cases VASP, on the same structures, differed by up to 0.02 eV in the barrier (at most 8%) and up to 0.13 eV in the binding energy (29% of that one).", "definitions": "A minimum counts if the guest has pulled none of the sheet's atoms from its place, or else only where no other was found. A landing is the lowest such one that an atom dropped from that side relaxed into, which can lie within the sheet, or at which the proposed paths stopped at over 2.1 Å from the middle on that side, if the way from there has the same top. A barrier is the path's top over that landing, so it leaves out the energy to get away again afterwards. The binding energy is the free atom's and the empty sheet's, less that of the deepest minimum that counts, which needn't lie on the path. A height is over the sheet's middle plane, as that lies about the atom. The solid metal is fcc Pd.", "empty_sheet": {"cell": "Nb16S32", "unstrained_lattice_constant_A": 3.332, "faces_are_alike": true, "widest_straight_channel_radius_to_the_nuclei_A": 1.91, "cell_moment_muB": {"rev-vdW-DF2": 0.0, "r²SCAN+rVV10": 0.0, "RPBE": 0.03}, "work_function_of_the_upper_face_eV": 6.26}, "free_atom_moment_muB": {"rev-vdW-DF2": 0.0, "r²SCAN+rVV10": 0.0, "RPBE": 0.0}, "energies": {"barrier_from_above_eV": {"rev-vdW-DF2": 2.92, "r²SCAN+rVV10": 3.29, "RPBE": 3.09}, "binding_energy_eV": {"rev-vdW-DF2": 3.31, "r²SCAN+rVV10": 3.3, "RPBE": 2.45}, "top_over_the_free_atom_eV": {"rev-vdW-DF2": -0.39, "r²SCAN+rVV10": -0.01, "RPBE": 0.64}, "deepest_minimum_over_the_solid_metal_eV": {"rev-vdW-DF2": 0.71}, "top_over_the_solid_metal_eV": {"rev-vdW-DF2": 3.63}}, "agreement": {"barrier_from_above": "The 3 functionals span 0.37 eV (13% of rev-vdW-DF2's value), and agree on the sign.", "binding_energy": "The 3 functionals span 0.86 eV (26% of rev-vdW-DF2's value), and agree on the sign.", "top_over_the_free_atom": "The 3 functionals span 1.03 eV (264% of rev-vdW-DF2's value), and differ in sign."}, "rates": {"about": "log₁₀ of the passages a second of an atom at the upper landing, by Arrhenius's law with an assumed, and not calculated, attempt frequency of 10¹³ per second. It leaves out getting away on the far side, and the atom's leaving by easier ways.", "at_100_C": {"rev-vdW-DF2": -26.4, "r²SCAN+rVV10": -31.4, "RPBE": -28.7, "spread_in_decades": 5.0}, "at_400_C": {"rev-vdW-DF2": -8.9, "r²SCAN+rVV10": -11.6, "RPBE": -10.1, "spread_in_decades": 2.8}}, "landing_from_above": {"height_A": 2.8, "nearest_neighbours_A": {"S": [2.37, 2.37, 2.37], "Nb": [2.82]}, "guest_hirshfeld_moment_muB": 0.0, "guest_bader_charge_e": 0.26, "largest_move_of_a_sheet_atom_A": 0.11, "cell_moment_muB": {"rev-vdW-DF2": 0.0, "r²SCAN+rVV10": 0.05, "RPBE": 0.76}, "work_function_of_the_upper_face_eV": 5.84}, "top_of_the_path": {"height_A": -0.82, "nearest_neighbours_A": {"S": [2.3, 2.35, 2.42], "Nb": [2.58, 2.75, 2.87]}, "guest_hirshfeld_moment_muB": 0.0, "guest_bader_charge_e": 0.0, "sheet_bonds_opened": ["Nb–S from 2.47 to 3.34 Å", "Nb–S from 2.49 to 3.75 Å", "Nb–S from 2.49 to 4.27 Å", "Nb–S from 2.48 to 4.41 Å"], "sheet_bonds_made": ["Nb–S from 4.14 to 2.41 Å"], "largest_move_of_a_sheet_atom_A": 1.79, "cell_moment_muB": {"rev-vdW-DF2": 0.0, "r²SCAN+rVV10": 0.14, "RPBE": 0.0}, "work_function_of_the_upper_face_eV": 5.89, "energy_of_bending_the_sheet_alone_eV": 4.57}, "path": {"about": "From above to below, in rev-vdW-DF2, without the finer mesh. Energies count from the landing from above, and the images' include the smearing's entropy.", "steps": [{"minimum_eV": 0.0, "height_A": 2.8, "nearest_neighbours_A": {"S": [2.37, 2.37, 2.37], "Nb": [2.82]}}, {"hop": "climbed", "top_eV": 0.55, "images_height_A": [2.8, 2.87, 2.76, 2.51, 2.31], "images_eV": [0.0, 0.3, 0.55, 0.41, 0.29], "images_cell_moment_muB": [0, 0, 0, 0, 0]}, {"minimum_eV": 0.29, "height_A": 2.31, "nearest_neighbours_A": {"S": [2.29, 2.29, 2.3], "Nb": [2.97, 2.97, 3.0]}}, {"hop": "not climbed, as it looked far lower than the highest"}, {"minimum_eV": 1.13, "height_A": 0.35, "nearest_neighbours_A": {"S": [2.34, 2.39, 2.4, 2.42, 2.51], "Nb": [2.86, 2.95, 2.98]}}, {"hop": "a copy of another by symmetry", "top_eV": 2.93, "images_height_A": [0.35, 0.19, -0.2, -0.82, -1.31, -1.77, -1.93, -2.04, -2.31], "images_eV": [1.16, 1.44, 2.23, 2.94, 2.87, 2.35, 1.41, 0.59, 0.29], "images_cell_moment_muB": [0, 0, 0, 0, 0, 0, 0, 0, 0]}, {"minimum_eV": 0.29, "height_A": -2.31, "nearest_neighbours_A": {"S": [2.29, 2.29, 2.3], "Nb": [2.97, 2.97, 3.0]}}, {"hop": "a copy of another by symmetry", "top_eV": 0.55, "images_height_A": [-2.31, -2.51, -2.76, -2.87, -2.8], "images_eV": [0.29, 0.41, 0.55, 0.3, 0.0], "images_cell_moment_muB": [0, 0, 0, 0, 0]}, {"minimum_eV": 0.0, "height_A": -2.8, "nearest_neighbours_A": {"S": [2.37, 2.37, 2.37], "Nb": [2.82]}}], "higher_paths_tops_eV": [2.98]}, "structures": {"about": "Cartesian positions in Å, from rev-vdW-DF2, of the guest and of 24 of the sheet's atoms about its way.", "cell": [[13.329, 0.0, 0.0], [-6.664, 11.543, 0.0], [0.0, 0.0, 17.0]], "empty": ["Nb 0.02 1.92 0.00", "S 1.66 0.96 1.58", "S 1.66 0.96 -1.58", "Nb -1.67 4.81 0.00", "S -0.01 3.85 1.56", "S -0.01 3.85 -1.56", "Nb 1.66 -0.95 0.00", "S 3.32 -1.92 1.56", "S 3.32 -1.92 -1.56", "Nb 3.31 1.93 0.00", "Nb 1.68 4.79 0.00", "S 3.33 3.85 1.57", "S 3.33 3.85 -1.57", "S -3.34 -1.92 1.56", "S -3.34 -1.92 -1.56", "Nb -3.35 1.93 0.00", "S -1.67 0.96 1.55", "S -1.67 0.96 -1.55", "S -3.33 3.85 1.58", "S -3.33 3.85 -1.58", "Nb -0.02 -3.84 0.00", "Nb -1.66 -0.98 0.00", "S 0.00 -1.92 1.57", "S 0.00 -1.92 -1.57"], "landing_from_above": ["Pd 1.67 -0.96 2.81", "Nb -0.06 1.90 0.01", "S 1.66 1.05 1.56", "S 1.66 0.97 -1.53", "Nb -1.70 4.80 -0.01", "S -0.01 3.86 1.55", "S 0.00 3.85 -1.55", "Nb 1.68 -0.97 0.00", "S 3.42 -1.97 1.57", "S 3.35 -1.93 -1.53", "Nb 3.40 1.90 0.00", "Nb 1.67 4.82 0.00", "S 3.34 3.86 1.55", "S 3.32 3.85 -1.55", "S -3.35 -1.92 1.55", "S -3.33 -1.93 -1.55", "Nb -3.32 1.92 -0.01", "S -1.69 0.98 1.60", "S -1.67 0.96 -1.61", "S -3.35 3.84 1.56", "S -3.34 3.84 -1.58", "Nb 0.06 -3.89 0.00", "Nb -1.68 -0.90 0.01", "S -0.08 -1.97 1.56", "S -0.01 -1.93 -1.53"], "top_of_the_path": ["Pd -0.24 0.78 -1.15", "Nb 0.91 3.08 -1.03", "S 1.67 1.03 1.49", "S 2.03 0.98 -1.74", "Nb -1.74 4.85 -0.39", "S 0.01 3.82 1.04", "S -0.46 4.04 -2.52", "Nb 1.72 -0.95 0.03", "S 3.30 -1.96 1.62", "S 3.34 -1.92 -1.53", "Nb 3.54 1.82 0.28", "Nb 2.08 5.01 0.96", "S 3.63 3.69 2.09", "S 3.17 3.91 -1.10", "S -3.34 -1.87 1.65", "S -3.56 -2.22 -1.54", "Nb -3.49 1.89 -0.29", "S -1.54 0.98 0.88", "S -2.36 0.52 -2.00", "S -3.20 3.78 1.31", "S -3.49 3.85 -1.80", "Nb 0.00 -3.87 0.08", "Nb -1.86 -1.21 -0.16", "S -0.06 -1.86 1.51", "S 0.02 -1.90 -1.61"]}, "run_times": ["relaxation with rev-vdW-DF2 in our DFT code (3 atoms): 11 s on 8 vCPUs (AMD EPYC).", "starting structures, relaxed by the learned potential PET-MAD-S 1.6 (48 atoms): 43 s on 4 vCPUs (AMD EPYC).", "rev-vdW-DF2 relaxations in our DFT code, with searches for lower electronic states, 9 runs (48 to 49 atoms): 61 to 310 s each on 16 vCPUs (AMD EPYC, Intel Xeon).", "a search for resting places and paths, by the learned potential PET-MAD-S 1.6 (49 atoms): 1,051 s on 8 vCPUs (AMD EPYC).", "rev-vdW-DF2 climbing elastic band in our DFT code, with a search for lower electronic states at its top, 4 runs (49 atoms): 266 to 853 s each on 16 vCPUs (AMD EPYC, Intel Xeon).", "single points in our DFT code, with searches for lower electronic states, by rev-vdW-DF2, r²SCAN+rVV10, RPBE, 4 runs (1 to 49 atoms): 136 to 1,829 s each on 16 vCPUs (AMD EPYC).", "single points in our DFT code, with searches for lower electronic states, by rev-vdW-DF2 (48 atoms): 202 s on 16 vCPUs (AMD EPYC).", "rev-vdW-DF2 relaxation of the solid metal in our DFT code (1 atoms): 19 s on 8 vCPUs (AMD EPYC)."]}